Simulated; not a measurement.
{"subject": "Diffusion of Pb along the coincidence interface of Rh(111) with β-Si3N4(0001)", "series": ["Solutes and the host's own atoms diffusing along the coincidence interface of Rh(111) with β-Si3N4(0001), in which the moving element changes", "Diffusion of Pb along interfaces of Rh (fcc), in which the liner or cap changes"], "method": "Plane-wave PAW r²SCAN, at a cutoff of 510 eV, with no spin–orbit coupling, zero-point energy, tunnelling or entropy. The periodic cell has 293 sites and one defect, 13.4 Å from its images. Its size is fixed, as are the atoms at its second interface, 10.7 Å away through the Rh and 12.0 Å on the other side. The perfect crystal's cell has 108 sites, and meshes that are about as dense. A learned potential proposed the defect's forms and the hops between them, some of several atoms at once, from 4.4 Å into the Rh, where heights are negative, to 1.0 Å beyond the interface. The guest wasn't tried on the sites of the Si3N4 or inside that, where it may lie lower. An optimiser of ours then relaxed on r²SCAN's forces the forms that might be lowest, and the forms and saddles of the lowest routes, aiming at 0.03 eV/Å, on 2 k-points and with a Gaussian smearing of 0.25 eV. Those runs had no spin. It passed by those of the host's hops that the potential, corrected by the case's DFT results, put about 0.3 eV or more under their route's top. For some lesser hop it found only a path that stays under the route's top, and no saddle. Hops in which atoms pass from site to site in a ring round the cell were left out. Each relaxed hop was traced from end to end, in steps that move no atom by more than about 1 Å, so a short one may have no points but its ends and its top. No frequencies were calculated. Each energy is a single point on 19 k-points, with a search for lower electronic states, extrapolated from a smearing of 0.15 eV. There the program solves a few k-points and interpolates to the rest, and the search's trials take a coarser mesh. The other methods are such single points on r²SCAN's deciding structures, on 19 k-points, scaled to their own volume of Rh: PBEsol (480 eV, lengths × 0.9943) and RPBE (480 eV, lengths × 1.0142). Lengths, charges and moments are r²SCAN's. A route is a chain of hops that carries Pb on without end, at least partly along the named direction, and its migration barrier is its highest point over that defect's lowest form. A guest and its vacancy or extra atom travel together, within about half the cell's width, so routes on which they part are left out. Each activation energy counts from the lowest state in its own cell, so where the interface binds the mover it can have a higher one than the crystal and still carry more. An activation energy adds the cost of forming that defect from the lowest state of Pb in the same cell, with the host's atoms taken from or given to the perfect crystal.", "known_errors": "In random cases without a gap, a second search, twice as hard and on another potential, changed the easiest direction's value by 0.03 eV on average (2% of the mean value), and by over 0.1 eV in 4 of 32, and the other direction's by 0.02 eV on average (1% of the mean value), and by over 0.1 eV in 3 of 32. In tests, mostly of metals' grain boundaries, a new search in a cell of about twice the area changed the easiest direction's value by 0.15 eV on average (8% of the mean value), and by over 0.1 eV in 7 of 12, and the other direction's by 0.13 eV on average (6% of the mean value), and by over 0.1 eV in 3 of 11. One ordered boundary or interface at 0 K isn't a real one, which is more disordered and has many routes.", "lab_check": "This sort missed its lab check, of activation energies along wires' interfaces. Differences between liners or caps were off by 0.39 eV, or 128% of their measured size. Real liners and caps are often amorphous, and ours are crystals.", "clean_interface": {"method": "r²SCAN", "surface_cells_of_wire_and_partner": [25, 3], "angle_between_their_shortest_lattice_vectors_deg": 30.0, "wire_strain_percent": 0, "partner_principal_strains_percent": [2.0, 2.0], "wire_thickness_A": 10.7, "partner_thickness_A": 12.0, "wire_atoms_in_a_full_layer": 25, "wire_atoms_added_at_the_interface": 0, "wires_outer_layers": [{"atoms": 25, "spacing_from_the_partners_first_layer_A": 1.95}], "pairs_across_the_interface": {"Rh-N": {"shortest_A": 2.08, "within_2.56_A": {"pairs_per_nm2": 11.5, "mean_A": 2.2}}, "Rh-Si": {"shortest_A": 2.26, "within_3.04_A": {"pairs_per_nm2": 19.2, "mean_A": 2.67}}}, "work_of_separation_J_m2": 2.5, "work_of_parting_one_layer_within_the_wire_J_m2": 3.88, "found_by": "learned potentials' searches over translations and the number of the wire's atoms, with the lowest forms relaxed in r²SCAN. The orientation and termination were chosen, and the interface was kept sharp."}, "in_the_perfect_crystal": [{"defect": "Pb on a site", "searched": {"PET-MAD": {"starts": 5, "forms": 1}, "r²SCAN": {"forms": 1}}, "forms": [{"form": "A", "Pb": {"neighbours_A": {"Rh": [2.76, 2.76, 2.76, 2.76, 2.76, 2.76, 2.76, 2.76, 2.76, 2.76, 2.76, 2.76]}, "next_atom_beyond_those_A": 3.8, "Voronoi_volume_A3": 14.8, "from_the_nearest_Rh_site_A": 0.0, "Bader_charge_e": 0.6}, "over_the_lowest_form_eV": {"r²SCAN": 0.0}}], "lowest_form_over_the_lowest_state_of_Pb_here_eV": {"r²SCAN": 0.0, "PBEsol": 0.0, "RPBE": 0.0}}, {"defect": "Pb in place of Rh, with one Rh vacancy", "searched": {"PET-MAD": {"starts": 20, "forms": 4, "paths": 8}, "r²SCAN": {"forms": 2, "paths": 2}}, "forms": [{"form": "A", "Pb": {"neighbours_A": {"Rh": [2.68, 2.68, 2.69, 2.69, 2.76, 2.76, 2.84, 2.84, 2.84, 2.84, 2.92]}, "next_atom_beyond_those_A": 3.63, "Voronoi_volume_A3": 16.4, "from_the_nearest_Rh_site_A": 0.21, "Bader_charge_e": 0.59}, "emptiest_Rh_site_before_it_was_emptied": {"neighbours_A": {"Rh": [2.69, 2.69, 2.69, 2.69, 2.69, 2.69, 2.69, 2.69, 2.69, 2.69, 2.69, 2.69]}, "next_atom_beyond_those_A": 3.8, "Voronoi_volume_A3": 13.7}, "nearest_atom_to_that_site_now_A": 2.48, "Pb_to_that_A": 2.48, "over_the_lowest_form_eV": {"r²SCAN": 0.0}}, {"form": "B", "Pb": {"neighbours_A": {"Rh": [2.75, 2.75, 2.75, 2.75, 2.75, 2.76, 2.76, 2.76, 2.77, 2.77, 2.78, 2.78]}, "next_atom_beyond_those_A": 3.79, "Voronoi_volume_A3": 14.9, "from_the_nearest_Rh_site_A": 0.01, "Bader_charge_e": 0.59}, "emptiest_Rh_site_before_it_was_emptied": {"neighbours_A": {"Rh": [2.69, 2.69, 2.69, 2.69, 2.69, 2.69, 2.69, 2.69, 2.69, 2.69, 2.69, 2.69]}, "next_atom_beyond_those_A": 3.8, "Voronoi_volume_A3": 13.7}, "nearest_atom_to_that_site_now_A": 2.59, "Pb_to_that_A": 4.64, "over_the_lowest_form_eV": {"r²SCAN": 0.48}}], "lowest_form_over_the_lowest_state_of_Pb_here_eV": {"r²SCAN": 1.3, "PBEsol": 1.5, "RPBE": 1.2}, "main_hops": [{"hop": 1, "between_forms": ["A", "A"], "atoms_that_move_A": [["Pb", 2.27]], "Pb_at_the_top": {"neighbours_A": {"Rh": [2.53, 2.53, 2.53, 2.53]}, "next_atom_beyond_those_A": 3.0, "Voronoi_volume_A3": 18.2, "Bader_charge_e": 0.68}, "top_over_its_two_ends_eV": {"r²SCAN": [0.67, 0.67]}, "top_over_the_lowest_form_eV": {"r²SCAN": 0.67}}, {"hop": 2, "between_forms": ["A", "B"], "atoms_that_move_A": [["Rh", 2.56]], "Rh_at_the_top": {"neighbours_A": {"Rh": [2.45, 2.46, 2.47, 2.48]}, "next_atom_beyond_those_A": 2.86, "Voronoi_volume_A3": 17.3, "Bader_charge_e": 0.06}, "top_over_its_two_ends_eV": {"r²SCAN": [1.94, 1.47]}, "top_over_the_lowest_form_eV": {"r²SCAN": 1.94}}], "lowest_route_in_any_direction": {"hops_in_a_repeat": 7, "repeat_A": 2.69, "highest_hop": 2, "migration_barrier_eV": {"r²SCAN": 1.94, "PBEsol": 2.08, "RPBE": 1.8}}}, {"defect": "Pb as an interstitial, or on a site beside an interstitial Rh atom", "not_calculated": "The learned potential put this defect's forms, and any routes that it found, over 1 eV above another's."}], "at_the_interface": [{"defect": "Pb on a site", "searched": {"PET-MAD": {"starts": 34, "forms": 19}, "r²SCAN": {"forms": 3}}, "forms": [{"form": "A", "Pb": {"height_A": -0.81, "neighbours_A": {"Rh": [2.62, 2.62, 2.62, 2.81, 2.82, 2.82, 2.88, 2.89, 2.89], "N": [3.01, 3.1, 3.1, 3.1]}, "next_atom_beyond_those_A": 3.59, "Voronoi_volume_A3": 16.3, "from_the_nearest_Rh_site_A": 0.25, "Bader_charge_e": 0.69}, "over_the_lowest_form_eV": {"r²SCAN": 0.0}}, {"form": "B", "Pb": {"height_A": -0.88, "neighbours_A": {"Rh": [2.7, 2.72, 2.72, 2.74, 2.81, 2.81, 2.81, 2.85, 2.9], "N": [2.97, 3.01], "Si": [3.08]}, "next_atom_beyond_those_A": 3.41, "Voronoi_volume_A3": 16.5, "from_the_nearest_Rh_site_A": 0.2, "Bader_charge_e": 0.64}, "over_the_lowest_form_eV": {"r²SCAN": 0.02}}], "lowest_form_over_the_lowest_state_of_Pb_here_eV": {"r²SCAN": 0.0, "PBEsol": 0.0, "RPBE": 0.0}}, {"defect": "Pb in place of Rh, with one Rh vacancy", "searched": {"PET-MAD": {"starts": 292, "forms": 256, "paths": 272}, "r²SCAN": {"forms": 15, "paths": 12, "further_tops_looked_at": 1}}, "forms": [{"form": "A", "Pb": {"height_A": -0.78, "neighbours_A": {"Rh": [2.63, 2.65, 2.71, 2.71, 2.75, 2.92, 3.06, 3.17], "N": [2.82, 3.04, 3.1]}, "next_atom_beyond_those_A": 3.36, "Voronoi_volume_A3": 18.0, "from_the_nearest_Rh_site_A": 0.49, "Bader_charge_e": 0.72}, "emptiest_Rh_site_before_it_was_emptied": {"height_A": -0.85, "neighbours_A": {"N": [2.32, 2.78], "Si": [2.41, 2.8], "Rh": [2.55, 2.63, 2.66, 2.68, 2.71, 2.77, 2.85, 2.88, 2.94]}, "next_atom_beyond_those_A": 3.52, "Voronoi_volume_A3": 13.5}, "nearest_atom_to_that_site_now_A": 2.14, "Pb_to_that_A": 2.14, "over_the_lowest_form_eV": {"r²SCAN": 0.0}}, {"form": "B", "Pb": {"height_A": -0.81, "neighbours_A": {"N": [2.2]}, "next_atom_beyond_those_A": 2.7, "Voronoi_volume_A3": 17.2, "from_the_nearest_Rh_site_A": 0.13, "Bader_charge_e": 0.8}, "emptiest_Rh_site_before_it_was_emptied": {"height_A": -0.9, "neighbours_A": {"N": [2.47], "Si": [2.49], "Rh": [2.64, 2.64, 2.67, 2.71, 2.71, 2.73, 2.74, 2.78, 2.81]}, "next_atom_beyond_those_A": 3.33, "Voronoi_volume_A3": 15.0}, "nearest_atom_to_that_site_now_A": 2.53, "Pb_to_that_A": 2.57, "over_the_lowest_form_eV": {"r²SCAN": 0.82}}, {"form": "C", "Pb": {"height_A": -0.84, "neighbours_A": {"N": [2.37], "Rh": [2.6, 2.76, 2.79, 2.83, 2.89, 2.92, 2.95, 3.07], "Si": [2.79]}, "next_atom_beyond_those_A": 3.47, "Voronoi_volume_A3": 18.0, "from_the_nearest_Rh_site_A": 0.33, "Bader_charge_e": 0.76}, "emptiest_Rh_site_before_it_was_emptied": {"height_A": -0.9, "neighbours_A": {"N": [2.08]}, "next_atom_beyond_those_A": 2.64, "Voronoi_volume_A3": 14.3}, "nearest_atom_to_that_site_now_A": 2.28, "Pb_to_that_A": 2.35, "over_the_lowest_form_eV": {"r²SCAN": 1.77}}, {"form": "D", "Pb": {"height_A": -0.91, "neighbours_A": {"Rh": [2.64, 2.75, 2.76, 2.76, 2.82, 2.84, 2.9, 2.92, 3.19], "N": [2.69], "Si": [2.8]}, "next_atom_beyond_those_A": 3.38, "Voronoi_volume_A3": 17.5, "from_the_nearest_Rh_site_A": 0.14, "Bader_charge_e": 0.63}, "emptiest_Rh_site_before_it_was_emptied": {"height_A": -1.17, "neighbours_A": {"Si": [2.26], "Rh": [2.57, 2.58, 2.63, 2.64, 2.65, 2.67, 2.67, 2.68, 2.88]}, "next_atom_beyond_those_A": 3.03, "Voronoi_volume_A3": 13.5}, "nearest_atom_to_that_site_now_A": 1.81, "Pb_to_that_A": 4.58, "host_atoms_well_off_their_sites": 1, "over_the_lowest_form_eV": {"r²SCAN": 2.25}}], "lowest_form_over_the_lowest_state_of_Pb_here_eV": {"r²SCAN": 0.11, "PBEsol": 0.23, "RPBE": 0.11}, "main_hops": [{"hop": 1, "between_forms": ["B", "C"], "atoms_that_move_A": [["Pb", 2.28]], "Pb_at_the_top": {"height_A": -0.88, "neighbours_A": {"N": [2.18], "Rh": [2.49, 2.62, 2.66], "Si": [2.82]}, "next_atom_beyond_those_A": 3.03, "Voronoi_volume_A3": 19.4, "Bader_charge_e": 0.88}, "top_over_its_two_ends_eV": {"r²SCAN": [1.15, 0.21]}, "top_over_the_lowest_form_eV": {"r²SCAN": 1.98}}, {"hop": 2, "between_forms": ["one that isn't listed", "D"], "atoms_that_move_A": [["Rh", 2.76], ["Rh", 1.08]], "Rh_at_the_top": {"height_A": -0.98, "neighbours_A": {"N": [2.23], "Si": [2.27, 2.78], "Rh": [2.48, 2.5, 2.6]}, "next_atom_beyond_those_A": 2.88, "Voronoi_volume_A3": 15.9, "Bader_charge_e": -0.27}, "top_over_the_lowest_form_eV": {"r²SCAN": 2.61}}, {"hop": 3, "between_forms": ["D", "C"], "atoms_that_move_A": [["Rh", 1.75]], "Rh_at_the_top": {"height_A": -0.83, "neighbours_A": {"Si": [2.25], "Rh": [2.56, 2.59, 2.64], "N": [2.62]}, "next_atom_beyond_those_A": 2.91, "Voronoi_volume_A3": 16.8, "Bader_charge_e": -0.39}, "top_over_its_two_ends_eV": {"r²SCAN": [0.39, 0.87]}, "top_over_the_lowest_form_eV": {"r²SCAN": 2.64}}], "lowest_route_along_[-101]": {"hops_in_a_repeat": 27, "repeat_A": {"[-101]": 6.72, "[1-21]": 11.64}, "highest_hop": 3, "migration_barrier_eV": {"r²SCAN": 2.64, "PBEsol": 2.75, "RPBE": 2.45}}, "lowest_route_along_[1-21]": {"hops_in_a_repeat": 27, "repeat_A": {"[-101]": 6.72, "[1-21]": 11.64}, "highest_hop": 3, "migration_barrier_eV": {"r²SCAN": 2.64, "PBEsol": 2.75, "RPBE": 2.45}}}, {"defect": "Pb as an interstitial, or on a site beside an interstitial Rh atom", "searched": {"PET-MAD": {"starts": 269, "forms": 111, "paths": 793}, "r²SCAN": {"forms": 22, "paths": 10, "further_tops_looked_at": 6}}, "forms": [{"form": "A", "Pb": {"height_A": -0.84, "neighbours_A": {"Rh": [2.63, 2.63, 2.63, 2.76, 2.82, 2.84, 2.85, 2.87, 2.89], "N": [3.04, 3.05, 3.1, 3.11]}, "next_atom_beyond_those_A": 3.6, "Voronoi_volume_A3": 16.3, "from_the_nearest_Rh_site_A": 0.22, "Bader_charge_e": 0.68}, "Rh_atom_farthest_off_a_site": {"height_A": 0.99, "neighbours_A": {"N": [2.01, 2.17, 2.18]}, "next_atom_beyond_those_A": 2.45, "Voronoi_volume_A3": 14.0, "from_the_nearest_Rh_site_A": 2.4}, "Pb_to_that_A": 4.84, "host_atoms_well_off_their_sites": 2, "over_the_lowest_form_eV": {"r²SCAN": 0.0}}, {"form": "B", "Pb": {"height_A": -0.92, "neighbours_A": {"Rh": [2.67, 2.69, 2.73, 2.75, 2.77, 2.82, 2.84, 2.84, 2.95], "N": [3.04, 3.05], "Si": [3.22]}, "next_atom_beyond_those_A": 3.41, "Voronoi_volume_A3": 16.7, "from_the_nearest_Rh_site_A": 0.26, "Bader_charge_e": 0.63}, "Rh_atom_farthest_off_a_site": {"height_A": 1.2, "neighbours_A": {"N": [2.08, 2.26, 2.35], "Si": [2.34, 2.68], "Rh": [2.5]}, "next_atom_beyond_those_A": 2.76, "Voronoi_volume_A3": 14.4, "from_the_nearest_Rh_site_A": 2.2}, "Pb_to_that_A": 3.72, "host_atoms_well_off_their_sites": 1, "over_the_lowest_form_eV": {"r²SCAN": 0.77}}, {"form": "C", "Pb": {"height_A": -0.75, "neighbours_A": {"N": [2.28], "Rh": [2.7, 2.7, 2.72, 2.74, 2.83, 2.91, 2.96, 2.98, 3.01]}, "next_atom_beyond_those_A": 3.18, "Voronoi_volume_A3": 16.3, "from_the_nearest_Rh_site_A": 0.17, "Bader_charge_e": 0.78}, "Rh_atom_farthest_off_a_site": {"height_A": 1.21, "neighbours_A": {"N": [2.08, 2.22, 2.24], "Si": [2.32, 2.66], "Rh": [2.51]}, "next_atom_beyond_those_A": 2.81, "Voronoi_volume_A3": 14.4, "from_the_nearest_Rh_site_A": 2.2}, "Pb_to_that_A": 3.8, "host_atoms_well_off_their_sites": 1, "over_the_lowest_form_eV": {"r²SCAN": 0.94}}, {"form": "D", "Pb": {"height_A": -0.79, "neighbours_A": {"N": [2.32], "Rh": [2.68, 2.71, 2.71, 2.74, 2.87, 2.89, 2.93, 2.95, 2.99]}, "next_atom_beyond_those_A": 3.26, "Voronoi_volume_A3": 16.4, "from_the_nearest_Rh_site_A": 0.16, "Bader_charge_e": 0.77}, "Rh_atom_farthest_off_a_site": {"height_A": 0.95, "neighbours_A": {"N": [2.09, 2.11, 2.43], "Si": [2.31], "Rh": [2.45]}, "next_atom_beyond_those_A": 2.66, "Voronoi_volume_A3": 14.1, "from_the_nearest_Rh_site_A": 2.16}, "Pb_to_that_A": 3.37, "host_atoms_well_off_their_sites": 1, "over_the_lowest_form_eV": {"r²SCAN": 0.95}}, {"form": "E", "Pb": {"height_A": -1.07, "neighbours_A": {"Rh": [2.58, 2.7, 2.7, 2.71, 2.75, 2.75, 2.76, 2.77, 2.82, 3.22], "N": [3.08, 3.12], "Si": [3.09]}, "next_atom_beyond_those_A": 3.68, "Voronoi_volume_A3": 15.8, "from_the_nearest_Rh_site_A": 0.06, "Bader_charge_e": 0.62}, "Rh_atom_farthest_off_a_site": {"height_A": 0.5, "neighbours_A": {"N": [2.11, 2.22, 2.24], "Rh": [2.31, 2.63], "Si": [2.38, 2.69], "Pb": [2.58]}, "next_atom_beyond_those_A": 2.93, "Voronoi_volume_A3": 12.2, "from_the_nearest_Rh_site_A": 1.74}, "Pb_to_that_A": 2.58, "host_atoms_well_off_their_sites": 1, "over_the_lowest_form_eV": {"r²SCAN": 2.05}}], "lowest_form_over_the_lowest_state_of_Pb_here_eV": {"r²SCAN": 0.53, "PBEsol": 0.5, "RPBE": 0.57}, "main_hops": [{"hop": 1, "between_forms": ["D", "C"], "atoms_that_move_A": [["Rh", 2.73], ["Rh", 2.61], ["Pb", 2.53], ["Rh", 2.27], ["Rh", 2.19]], "Pb_at_the_top": {"height_A": -0.58, "neighbours_A": {"Rh": [2.5, 2.54, 2.59, 2.67, 2.91], "N": [2.86, 2.87]}, "next_atom_beyond_those_A": 3.17, "Voronoi_volume_A3": 17.7, "Bader_charge_e": 0.76}, "top_over_its_two_ends_eV": {"r²SCAN": [3.46, 3.47]}, "top_over_the_lowest_form_eV": {"r²SCAN": 4.41}}, {"hop": 2, "between_forms": ["B", "E"], "atoms_that_move_A": [["Rh", 4.28]], "Rh_at_the_top": {"height_A": 0.5, "neighbours_A": {"N": [2.15, 2.26, 2.51], "Si": [2.15, 2.32], "Pb": [2.37], "Rh": [2.65]}, "next_atom_beyond_those_A": 2.79, "Voronoi_volume_A3": 12.4, "Bader_charge_e": -0.28}, "top_over_its_two_ends_eV": {"r²SCAN": [3.68, 2.4]}, "top_over_the_lowest_form_eV": {"r²SCAN": 4.45}}], "lowest_route_along_[-101]": {"hops_in_a_repeat": 18, "repeat_A": {"[-101]": 13.44, "[1-21]": 0.0}, "highest_hop": 2, "migration_barrier_eV": {"r²SCAN": 4.45, "PBEsol": 4.83, "RPBE": 4.09}}, "lowest_route_along_[1-21]": {"hops_in_a_repeat": 18, "repeat_A": {"[-101]": 6.72, "[1-21]": 11.64}, "highest_hop": 2, "migration_barrier_eV": {"r²SCAN": 4.45, "PBEsol": 4.83, "RPBE": 4.09}}}], "result": {"in the perfect crystal": {"carried_in_r²SCAN_by": "Pb in place of Rh, with one Rh vacancy", "activation_energy_eV": {"r²SCAN": 3.24, "PBEsol": 3.58, "RPBE": 3.0}}, "along [-101]": {"carried_in_r²SCAN_by": "Pb in place of Rh, with one Rh vacancy", "activation_energy_eV": {"r²SCAN": 2.74, "PBEsol": 2.97, "RPBE": 2.56}}, "along [1-21]": {"carried_in_r²SCAN_by": "Pb in place of Rh, with one Rh vacancy", "activation_energy_eV": {"r²SCAN": 2.74, "PBEsol": 2.97, "RPBE": 2.56}}, "segregation_energy_eV_negative_if_bound": {"r²SCAN": -1.04, "PBEsol": -1.12, "RPBE": -1.02}, "easiest_top_over_the_lowest_state_in_the_perfect_crystal_eV": {"r²SCAN": 1.7, "PBEsol": 1.85, "RPBE": 1.54}, "easiest_direction_less_the_perfect_crystal_eV": {"r²SCAN": -0.5, "PBEsol": -0.61, "RPBE": -0.44}, "agreement": "The methods agree on the sign. In r²SCAN, PBEsol and RPBE the activation energy is lower along the interface. They span 0.17 eV, or 28% of the largest.", "with_the_segregation_energy_counted": {"about": "That difference plus the segregation energy is the change in the activation energy of the flux of Pb, while it's dilute and in equilibrium with the perfect crystal. A strongly bound one soon fills its sites, and then gains less.", "easiest_direction_less_the_perfect_crystal_eV": {"r²SCAN": -1.54, "PBEsol": -1.73, "RPBE": -1.45}, "agreement": "The methods agree on the sign. In r²SCAN, PBEsol and RPBE that flux has a lower activation energy along the interface. They span 0.28 eV, or 16% of the largest."}, "log10_rates": {"about": "The common logarithm of (kT/h) exp(−E/kT), per second, with that activation energy as E. The prefactor is assumed, and entropies and correlation are left out, so it may be off by a few powers of ten.", "at_100_C": {"easiest direction": {"r²SCAN": -24.1, "PBEsol": -27.2, "RPBE": -21.7, "spread": 5.5}, "perfect crystal": {"r²SCAN": -30.9, "PBEsol": -35.5, "RPBE": -27.6, "spread": 7.9}}, "at_400_C": {"easiest direction": {"r²SCAN": -7.4, "PBEsol": -9.1, "RPBE": -6.0, "spread": 3.1}, "perfect crystal": {"r²SCAN": -11.1, "PBEsol": -13.7, "RPBE": -9.3, "spread": 4.4}}}}, "structures": {"of": "Pb in place of Rh, with one Rh vacancy, at the interface, relaxed in r²SCAN", "cell_A": [[13.4368, 0.0, 0.0], [-6.7184, 11.6366, 0.0], [0.0, 0.0, 22.7301]], "interface_at_z_A": 11.37, "symbols": "Si Si Si N N N N Si Si Si N N N N Si Si Si N N N N Si Si Si N N N N Si Si Si N N N N Si Si Si N N N N Rh Rh Rh Rh Rh Rh Rh Rh Rh Rh Rh Rh Rh Rh Rh Rh Rh Rh Rh Rh Rh Rh Rh Rh Rh Si Si Si N N N N Si Si Si N N N N Si Si Si N N N N Si Si Si N N N N Si Si Si N N N N Si Si Si N N N N Si Si Si N N N N Si Si Si N N N N Si Si Si N N N N Si Si Si N N N N Si Si Si N N N N Si Si Si N N N N Si Si Si N N N N Si Si Si N N N N Si Si Si N N N N Si Si Si N N N N Si Si Si N N N N Si Si Si N N N N Rh Rh Rh Rh Rh Rh Rh Rh Rh Rh Rh Rh Rh Rh Rh Rh Rh Rh Rh Rh Rh Rh Rh Rh Rh Rh Rh Rh Rh Rh Rh Rh Rh Rh Rh Rh Rh Rh Rh Rh Rh Rh Rh Rh Rh Rh Rh Rh Rh Rh Rh Rh Rh Rh Rh Rh Rh Rh Rh Rh Rh Rh Rh Rh Rh Rh Rh Rh Rh Rh Rh Rh Rh Rh Rh Rh Rh Rh Rh Rh Rh Rh Rh Rh Rh Rh Rh Rh Rh Rh Rh Rh Rh Rh Rh Rh Rh Rh Pb", "lowest_form_A": [[5.54, 6.32, 21.01], [5.15, 9.35, 21.0], [2.75, 7.55, 20.96], [4.5, 7.74, 21.07], [11.21, 1.06, 20.9], [6.91, 1.42, 20.9], [2.03, 9.16, 20.9], [-1.2, 10.26, 21.0], [5.16, 1.6, 20.96], [-4.02, 11.43, 21.01], [-2.27, 11.63, 21.07], [4.49, 4.95, 20.89], [0.19, 5.29, 20.89], [2.04, 1.4, 20.89], [-1.2, 2.49, 20.96], [-1.53, 5.52, 21.01], [9.48, 3.67, 21.0], [-2.23, 3.91, 21.07], [-2.25, 8.87, 20.9], [6.88, 9.14, 20.9], [8.8, 5.27, 20.9], [7.87, 1.4, 22.33], [1.57, 10.0, 22.33], [10.71, 0.25, 22.33], [8.96, 0.0, 22.29], [2.17, 6.68, 22.28], [6.59, 6.1, 22.42], [4.6, 10.22, 22.42], [1.18, 5.32, 22.3], [1.52, 2.25, 22.3], [4.01, 4.08, 22.3], [2.24, 3.88, 22.2], [-4.73, 10.64, 22.42], [-0.17, 10.3, 22.42], [4.7, 2.54, 22.28], [7.78, 9.15, 22.37], [8.34, 6.04, 22.37], [-2.68, 8.09, 22.37], [-4.48, 7.76, 22.28], [9.01, 2.75, 22.42], [-0.16, 2.42, 22.28], [-1.86, 6.54, 22.42], [-5.71, 11.63, 1.37], [-0.47, 2.35, 1.54], [-1.8, 4.59, 1.66], [-3.11, 6.84, 1.65], [-4.36, 9.4, 1.65], [3.65, 0.03, 1.66], [2.27, 2.32, 1.72], [0.87, 4.64, 1.72], [-0.51, 6.89, 1.37], [-1.77, 9.26, 1.48], [-0.43, 11.61, 1.4], [4.92, 2.31, 1.54], [3.58, 4.69, 1.72], [2.26, 6.99, 1.54], [0.9, 9.22, 1.62], [8.96, 0.0, 1.68], [7.53, 2.38, 1.62], [6.22, 4.76, 1.37], [4.87, 7.02, 1.66], [3.6, 9.34, 1.4], [11.73, 0.05, 1.62], [10.27, 2.33, 1.4], [8.9, 4.66, 1.48], [7.47, 7.04, 1.65], [6.3, 9.36, 1.48], [5.62, 6.37, 12.33], [5.22, 9.51, 12.33], [2.82, 7.52, 12.36], [4.6, 7.84, 12.38], [11.24, 1.24, 12.4], [6.8, 1.43, 12.38], [2.15, 9.09, 12.38], [-1.19, 10.27, 12.3], [5.14, 1.79, 12.3], [-4.05, 11.51, 12.28], [-2.28, 11.75, 12.24], [4.5, 5.03, 12.32], [0.13, 5.3, 12.27], [1.9, 1.39, 12.34], [-1.21, 2.62, 12.39], [-1.6, 5.6, 12.32], [9.29, 3.77, 12.34], [11.06, 3.99, 12.39], [-2.2, 8.86, 12.3], [6.96, 9.34, 12.25], [8.7, 5.38, 12.33], [7.88, 1.43, 13.68], [1.56, 10.05, 13.66], [10.69, 0.28, 13.68], [8.96, 0.04, 13.61], [2.25, 6.68, 13.77], [6.52, 6.39, 13.8], [4.72, 10.32, 13.76], [1.17, 5.3, 13.68], [1.49, 2.3, 13.72], [3.95, 4.14, 13.72], [2.22, 3.9, 13.6], [-4.45, 10.64, 13.74], [-0.2, 10.24, 13.72], [4.64, 2.54, 13.79], [7.95, 9.26, 13.68], [8.25, 6.24, 13.74], [-2.74, 8.01, 13.71], [-4.48, 7.84, 13.67], [8.87, 2.88, 13.75], [-0.22, 2.59, 13.81], [-2.04, 6.42, 13.78], [5.5, 6.39, 15.21], [5.19, 9.42, 15.17], [2.71, 7.61, 15.18], [4.46, 7.81, 15.16], [11.18, 1.08, 15.18], [6.93, 1.46, 15.16], [1.99, 9.21, 15.15], [-1.2, 10.26, 15.17], [5.19, 1.65, 15.18], [-3.98, 11.49, 15.18], [4.48, 0.04, 15.14], [4.47, 4.96, 15.18], [0.21, 5.35, 15.15], [1.99, 1.45, 15.17], [-1.23, 2.51, 15.21], [-1.54, 5.53, 15.19], [9.42, 3.73, 15.18], [11.17, 3.92, 15.17], [-2.23, 8.83, 15.17], [6.94, 9.25, 15.14], [8.72, 5.35, 15.18], [7.91, 1.44, 16.59], [1.52, 10.06, 16.59], [10.7, 0.22, 16.6], [8.95, 0.03, 16.59], [2.22, 6.76, 16.62], [6.49, 6.36, 16.64], [4.71, 10.25, 16.63], [1.19, 5.33, 16.59], [1.52, 2.3, 16.61], [3.98, 4.1, 16.61], [2.23, 3.91, 16.58], [-4.49, 10.64, 16.62], [-0.23, 10.23, 16.62], [4.71, 2.5, 16.62], [7.92, 9.21, 16.59], [8.24, 6.18, 16.62], [-2.73, 7.98, 16.61], [-4.48, 7.79, 16.6], [8.93, 2.88, 16.62], [-0.24, 2.48, 16.64], [-2.01, 6.38, 16.64], [5.52, 6.36, 18.1], [5.18, 9.39, 18.07], [2.72, 7.59, 18.06], [4.47, 7.78, 18.09], [11.2, 1.05, 18.05], [6.94, 1.46, 18.04], [1.99, 9.19, 18.04], [-1.2, 10.24, 18.07], [5.18, 1.63, 18.06], [-3.99, 11.46, 18.08], [4.47, 0.02, 18.08], [4.49, 4.93, 18.05], [0.21, 5.34, 18.04], [1.99, 1.43, 18.04], [-1.21, 2.48, 18.07], [-1.54, 5.52, 18.08], [9.44, 3.71, 18.08], [-2.25, 3.9, 18.09], [-2.23, 8.81, 18.06], [6.93, 9.22, 18.04], [8.72, 5.31, 18.05], [7.92, 1.43, 19.48], [1.52, 10.04, 19.48], [10.7, 0.19, 19.48], [8.96, 0.01, 19.51], [2.23, 6.74, 19.49], [6.51, 6.33, 19.54], [4.7, 10.22, 19.53], [1.2, 5.32, 19.47], [1.52, 2.28, 19.48], [3.99, 4.07, 19.48], [2.24, 3.89, 19.49], [-4.5, 10.61, 19.53], [-0.23, 10.23, 19.52], [4.7, 2.47, 19.5], [7.91, 9.18, 19.49], [8.26, 6.16, 19.5], [-2.74, 7.97, 19.49], [-4.48, 7.77, 19.51], [8.96, 2.85, 19.52], [-0.23, 2.46, 19.5], [-2.01, 6.37, 19.54], [-4.47, 10.87, 3.79], [0.88, 1.52, 3.76], [-0.46, 3.82, 3.83], [-1.77, 6.17, 3.79], [-3.1, 8.5, 3.75], [-1.77, 10.85, 3.8], [3.63, 1.54, 3.82], [2.24, 3.86, 3.88], [0.89, 6.21, 3.76], [-0.44, 8.5, 3.8], [0.89, 10.84, 3.79], [6.29, 1.52, 3.69], [4.95, 3.86, 3.76], [3.56, 6.24, 3.82], [2.25, 8.54, 3.69], [3.6, 10.84, 3.8], [8.96, 1.55, 3.8], [7.6, 3.86, 3.82], [6.25, 6.19, 3.8], [4.91, 8.54, 3.8], [6.28, 10.85, 3.81], [11.62, 1.54, 3.69], [10.3, 3.84, 3.8], [8.93, 6.17, 3.75], [7.61, 8.56, 3.75], [-3.13, 10.04, 5.95], [2.23, 0.75, 5.92], [0.88, 3.08, 6.02], [-0.43, 5.42, 5.95], [-1.78, 7.73, 5.96], [-0.46, 10.06, 5.98], [4.95, 0.76, 5.97], [3.6, 3.06, 6.02], [2.26, 5.42, 6.02], [0.91, 7.74, 5.98], [2.23, 10.06, 5.96], [7.63, 0.76, 5.95], [6.28, 3.06, 5.99], [4.94, 5.39, 5.94], [3.57, 7.74, 5.99], [4.94, 10.05, 6.0], [10.32, 0.74, 5.95], [8.98, 3.09, 5.99], [7.62, 5.4, 5.96], [6.28, 7.74, 5.96], [-5.82, 10.06, 5.96], [12.98, 0.76, 5.99], [11.66, 3.05, 6.0], [10.3, 5.41, 5.96], [-4.48, 7.73, 5.88], [-1.82, 9.3, 8.17], [3.54, -0.02, 8.08], [2.25, 2.24, 8.15], [0.91, 4.63, 8.17], [-0.42, 6.97, 8.14], [0.85, 9.28, 8.17], [6.29, 0.01, 8.13], [4.94, 2.3, 8.25], [3.61, 4.61, 8.14], [2.24, 6.92, 8.28], [3.56, 9.25, 8.16], [8.98, -0.04, 8.13], [7.67, 2.33, 8.16], [6.28, 4.59, 8.15], [4.93, 6.9, 8.1], [6.28, 9.24, 8.17], [4.96, 11.55, 8.22], [10.36, 2.28, 8.16], [9.0, 4.64, 8.18], [7.65, 6.96, 8.14], [-4.47, 9.22, 8.12], [0.88, -0.03, 8.15], [-0.41, 2.3, 8.28], [-1.74, 4.64, 8.1], [-3.17, 6.98, 8.13], [-0.51, 8.58, 10.42], [-1.85, 11.06, 10.23], [0.8, 6.24, 10.5], [2.12, 8.56, 10.36], [0.88, 10.85, 10.31], [6.48, 1.54, 10.33], [5.05, 3.76, 10.67], [3.49, 6.02, 10.54], [4.82, 8.35, 10.29], [3.58, 10.76, 10.35], [9.06, 1.5, 10.31], [7.73, 3.83, 10.39], [6.34, 6.13, 10.2], [7.61, 8.44, 10.46], [6.28, 10.71, 10.5], [11.65, 1.38, 10.38], [10.49, 3.82, 10.31], [8.99, 6.19, 10.47], [-3.14, 8.55, 10.48], [-4.51, 10.76, 10.17], [0.91, 1.35, 10.47], [-0.26, 3.83, 10.54], [-1.82, 6.25, 10.17], [2.43, 3.52, 10.58]], "top_of_the_easiest_route_A": [[5.54, 6.32, 21.01], [5.15, 9.35, 21.0], [2.75, 7.55, 20.96], [4.5, 7.74, 21.07], [11.21, 1.06, 20.9], [6.91, 1.42, 20.9], [2.03, 9.16, 20.9], [-1.2, 10.26, 21.0], [5.16, 1.6, 20.96], [-4.02, 11.43, 21.01], [-2.27, 11.63, 21.07], [4.49, 4.95, 20.89], [0.19, 5.29, 20.89], [2.04, 1.4, 20.89], [-1.2, 2.49, 20.96], [-1.53, 5.52, 21.01], [9.48, 3.67, 21.0], [-2.23, 3.91, 21.07], [-2.25, 8.87, 20.9], [6.88, 9.14, 20.9], [8.8, 5.27, 20.9], [7.87, 1.4, 22.33], [1.57, 10.0, 22.33], [10.71, 0.25, 22.33], [8.96, 0.0, 22.29], [2.17, 6.68, 22.28], [6.59, 6.1, 22.42], [4.6, 10.22, 22.42], [1.18, 5.32, 22.3], [1.52, 2.25, 22.3], [4.01, 4.08, 22.3], [2.24, 3.88, 22.2], [-4.73, 10.64, 22.42], [-0.17, 10.3, 22.42], [4.7, 2.54, 22.28], [7.78, 9.15, 22.37], [8.34, 6.04, 22.37], [-2.68, 8.09, 22.37], [-4.48, 7.76, 22.28], [9.01, 2.75, 22.42], [-0.16, 2.42, 22.28], [-1.86, 6.54, 22.42], [-5.71, 11.63, 1.37], [-0.47, 2.35, 1.54], [-1.8, 4.59, 1.66], [-3.11, 6.84, 1.65], [-4.36, 9.4, 1.65], [3.65, 0.03, 1.66], [2.27, 2.32, 1.72], [0.87, 4.64, 1.72], [-0.51, 6.89, 1.37], [-1.77, 9.26, 1.48], [-0.43, 11.61, 1.4], [4.92, 2.31, 1.54], [3.58, 4.69, 1.72], [2.26, 6.99, 1.54], [0.9, 9.22, 1.62], [8.96, 0.0, 1.68], [7.53, 2.38, 1.62], [6.22, 4.76, 1.37], [4.87, 7.02, 1.66], [3.6, 9.34, 1.4], [11.73, 0.05, 1.62], [10.27, 2.33, 1.4], [8.9, 4.66, 1.48], [7.47, 7.04, 1.65], [6.3, 9.36, 1.48], [5.58, 6.38, 12.32], [5.15, 9.55, 12.3], [2.79, 7.53, 12.36], [4.56, 7.86, 12.38], [11.18, 1.24, 12.38], [6.75, 1.49, 12.4], [2.1, 9.1, 12.38], [-1.37, 10.36, 12.5], [5.09, 1.84, 12.32], [-4.12, 11.47, 12.3], [-2.34, 11.81, 12.36], [4.45, 5.03, 12.3], [0.09, 5.28, 12.29], [1.89, 1.39, 12.27], [-1.27, 2.62, 12.39], [-1.64, 5.6, 12.32], [9.26, 3.79, 12.33], [11.03, 3.99, 12.39], [-2.43, 9.05, 12.39], [6.9, 9.37, 12.24], [8.7, 5.4, 12.33], [7.84, 1.45, 13.68], [1.52, 10.06, 13.66], [10.65, 0.29, 13.68], [8.91, 0.05, 13.61], [2.22, 6.69, 13.76], [6.48, 6.38, 13.79], [4.68, 10.34, 13.76], [1.14, 5.3, 13.68], [1.48, 2.32, 13.68], [3.9, 4.16, 13.72], [2.18, 3.91, 13.59], [-4.56, 10.67, 13.78], [-0.24, 10.26, 13.77], [4.6, 2.58, 13.8], [7.88, 9.27, 13.69], [8.21, 6.25, 13.74], [-2.83, 8.06, 13.72], [-4.56, 7.85, 13.69], [8.84, 2.9, 13.76], [-0.25, 2.56, 13.78], [-2.06, 6.47, 13.76], [5.47, 6.4, 15.2], [5.15, 9.43, 15.18], [2.68, 7.61, 15.18], [4.43, 7.82, 15.15], [11.15, 1.1, 15.17], [6.9, 1.47, 15.17], [1.96, 9.21, 15.15], [-1.24, 10.26, 15.23], [5.15, 1.67, 15.18], [-4.03, 11.51, 15.2], [4.45, 0.05, 15.16], [4.43, 4.98, 15.18], [0.18, 5.37, 15.15], [1.96, 1.47, 15.15], [-1.25, 2.52, 15.2], [-1.57, 5.56, 15.18], [9.4, 3.75, 15.18], [11.15, 3.94, 15.15], [-2.28, 8.85, 15.21], [6.89, 9.25, 15.16], [8.7, 5.36, 15.17], [7.89, 1.46, 16.6], [1.5, 10.06, 16.6], [10.67, 0.23, 16.6], [8.93, 0.04, 16.59], [2.19, 6.77, 16.61], [6.46, 6.36, 16.64], [4.68, 10.26, 16.63], [1.16, 5.34, 16.59], [1.5, 2.31, 16.6], [3.96, 4.11, 16.61], [2.2, 3.92, 16.58], [-4.53, 10.65, 16.63], [-0.25, 10.24, 16.65], [4.68, 2.5, 16.63], [7.88, 9.22, 16.6], [8.22, 6.19, 16.62], [-2.77, 7.99, 16.63], [-4.51, 7.8, 16.62], [8.91, 2.89, 16.62], [-0.26, 2.48, 16.62], [-2.04, 6.39, 16.64], [5.5, 6.36, 18.09], [5.16, 9.39, 18.07], [2.71, 7.59, 18.06], [4.46, 7.78, 18.09], [11.19, 1.05, 18.05], [6.92, 1.47, 18.05], [1.98, 9.2, 18.04], [-1.22, 10.24, 18.09], [5.17, 1.63, 18.06], [-4.01, 11.47, 18.08], [4.46, 0.02, 18.09], [4.48, 4.93, 18.05], [0.2, 5.35, 18.04], [1.98, 1.44, 18.03], [-1.22, 2.49, 18.07], [-1.56, 5.52, 18.08], [9.43, 3.71, 18.07], [-2.26, 3.91, 18.09], [-2.25, 8.82, 18.07], [6.91, 9.22, 18.05], [8.7, 5.32, 18.05], [7.92, 1.44, 19.48], [1.52, 10.04, 19.48], [10.7, 0.19, 19.48], [8.95, 0.01, 19.51], [2.22, 6.74, 19.49], [6.5, 6.33, 19.53], [4.69, 10.22, 19.53], [1.19, 5.32, 19.47], [1.51, 2.28, 19.48], [3.98, 4.08, 19.48], [2.23, 3.89, 19.49], [-4.51, 10.61, 19.53], [-0.23, 10.23, 19.53], [4.7, 2.47, 19.5], [7.9, 9.18, 19.49], [8.25, 6.16, 19.5], [-2.74, 7.97, 19.5], [-4.49, 7.77, 19.52], [8.95, 2.86, 19.52], [-0.24, 2.46, 19.49], [-2.02, 6.37, 19.54], [-4.46, 10.86, 3.8], [0.9, 1.52, 3.77], [-0.45, 3.82, 3.81], [-1.77, 6.18, 3.78], [-3.09, 8.5, 3.74], [-1.76, 10.85, 3.8], [3.65, 1.54, 3.82], [2.26, 3.86, 3.88], [0.9, 6.21, 3.76], [-0.44, 8.5, 3.79], [0.9, 10.84, 3.79], [6.3, 1.52, 3.7], [4.97, 3.86, 3.76], [3.58, 6.23, 3.83], [2.27, 8.54, 3.68], [3.61, 10.84, 3.79], [8.98, 1.55, 3.79], [7.63, 3.87, 3.81], [6.27, 6.19, 3.8], [4.93, 8.53, 3.8], [6.31, 10.85, 3.82], [11.65, 1.53, 3.69], [10.32, 3.85, 3.8], [8.94, 6.17, 3.75], [7.62, 8.55, 3.75], [-3.12, 10.06, 5.95], [2.26, 0.76, 5.97], [0.91, 3.07, 6.02], [-0.41, 5.39, 5.93], [-1.77, 7.74, 5.97], [-0.42, 10.06, 5.96], [4.97, 0.74, 6.0], [3.62, 3.05, 6.02], [2.27, 5.42, 6.0], [0.93, 7.74, 5.95], [2.27, 10.05, 5.92], [7.66, 0.76, 5.94], [6.3, 3.05, 5.98], [4.94, 5.37, 5.95], [3.59, 7.74, 5.99], [4.97, 10.05, 6.0], [10.35, 0.73, 5.94], [9.0, 3.08, 5.98], [7.62, 5.39, 5.96], [6.3, 7.73, 5.97], [-5.79, 10.07, 5.98], [13.03, 0.74, 6.03], [11.67, 3.03, 5.95], [10.32, 5.41, 5.95], [-4.46, 7.74, 5.89], [-1.81, 9.32, 8.15], [3.58, -0.06, 8.18], [2.27, 2.27, 8.17], [0.93, 4.62, 8.16], [-0.41, 6.94, 8.08], [0.92, 9.28, 8.09], [6.37, -0.01, 8.14], [4.98, 2.29, 8.24], [3.62, 4.6, 8.16], [2.26, 6.92, 8.26], [3.6, 9.24, 8.15], [9.04, -0.05, 8.1], [7.71, 2.32, 8.17], [6.3, 4.57, 8.12], [4.95, 6.89, 8.09], [6.3, 9.23, 8.19], [5.0, 11.53, 8.21], [10.39, 2.26, 8.14], [9.03, 4.63, 8.16], [7.68, 6.94, 8.16], [-4.49, 9.22, 8.1], [0.94, -0.07, 8.22], [-0.4, 2.28, 8.26], [-1.73, 4.59, 8.05], [-3.15, 6.97, 8.12], [-1.6, 11.03, 10.32], [3.59, 1.59, 10.36], [2.29, 3.81, 10.31], [0.86, 6.11, 10.51], [2.16, 8.54, 10.32], [1.05, 10.88, 10.26], [6.54, 1.56, 10.36], [5.01, 3.83, 10.64], [3.5, 6.03, 10.54], [4.85, 8.31, 10.28], [3.74, 10.71, 10.42], [9.12, 1.47, 10.31], [7.74, 3.83, 10.39], [6.34, 6.08, 10.2], [7.53, 8.36, 10.48], [6.54, 10.73, 10.53], [11.74, 1.35, 10.38], [10.49, 3.77, 10.3], [9.0, 6.16, 10.44], [-3.97, 10.08, 10.54], [0.99, 1.46, 10.42], [-0.29, 3.77, 10.52], [-1.83, 6.11, 10.13], [-0.68, 8.44, 10.52]]}, "run_times": ["search for forms and paths on the learned potential PET-MAD, 31 runs (107 to 294 atoms): 2 to 5,929 s each on 8 vCPUs (AMD EPYC, AMD EPYC 9755, Intel Xeon).", "search for forms and paths on the learned potential PET-MAD, 3 runs (292 to 294 atoms): 79 to 17,178 s each on 16 vCPUs (AMD EPYC, AMD EPYC 9755).", "force constants on the learned potential PET-MAD, from which DFT's optimiser starts, 22 runs (292 to 294 atoms): 102 to 738 s each on 8 vCPUs (AMD EPYC, AMD EPYC 9755, Intel Xeon).", "r²SCAN relaxations of forms, paths and saddles in the DFT code, 30 runs (292 to 294 atoms): 14 to 294 s each on one H100.", "r²SCAN single point, with a search for lower electronic states, in the DFT code, 22 runs (107 to 294 atoms): 38 to 136 s each on one H100.", "PBEsol stresses of the perfect crystal, for its lattice, in the DFT code (1 atoms): 6 s on 16 vCPUs (AMD EPYC).", "PBEsol single point, with a search for lower electronic states, in the DFT code, 11 runs (107 to 294 atoms): 22 to 59 s each on one H100.", "RPBE stresses of the perfect crystal, for its lattice, in the DFT code (1 atoms): 5 s on 16 vCPUs (AMD EPYC).", "RPBE single point, with a search for lower electronic states, in the DFT code, 11 runs (107 to 294 atoms): 23 to 60 s each on one H100.", "r²SCAN single point, with a search for lower electronic states, in the DFT code (293 atoms): 112 s on one H200.", "PBEsol single point, with a search for lower electronic states, in the DFT code, 2 runs (108 to 293 atoms): 21 to 47 s each on one H200.", "RPBE single point, with a search for lower electronic states, in the DFT code, 2 runs (108 to 293 atoms): 22 to 56 s each on one H200.", "r²SCAN relaxations of forms, paths and saddles in the DFT code, 5 runs (107 to 108 atoms): 320 to 739 s each on 8 vCPUs (AMD EPYC 9755)."]}